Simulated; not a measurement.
{"formula": "Na3Ag3ZnCl8", "space_group": "R-3m", "property": "refractive index and optical absorption", "method": {"name": "r²SCAN by independent particles, moved to HSE06's gap, without excitons, local fields, phonons or spin–orbit coupling", "program": "dft", "known_error": "In our tests on 54 crystals with direct gaps over 1.2 eV, it missed the refractive index measured below the gap by 3% on average, while Abbe numbers were about a quarter too high, and absorption near the edge was often only half the measured."}, "notes": ["The onsets rest on HSE06's gap, which is too narrow in such halides, and leave out excitons, which lower a real edge and so take back part of that error. In our tests on five, that gap lay from 1.5 eV under the measured edge of absorption to 0.3 above it.", "The remaining notes are on the crystal's structure and ground state.", "r²SCAN puts Cu's and Ag's filled d levels too high, so such a compound's gap is typically 1 to 2 eV too narrow, and can close."], "values": {"refractive_index_at_long_wavelengths": 1.77, "electronic_permittivity": 3.13, "refractive_index_at_589_nm": 1.8, "refractive_index_at_589_nm_by_polarisation": {"across c": 1.81, "along c": 1.78}, "birefringence_at_long_wavelengths": 0.023, "birefringence_at_589_nm": 0.025, "abbe_number": 40, "onset_of_direct_absorption_at_1_per_μm_eV": 5.15, "onset_above_band_gap_eV": 0.91, "onset_of_direct_absorption_at_10_per_μm_eV": 6.09, "direct_absorption_at_589_nm_per_μm": 0, "efficiency_of_an_ideal_solar_cell_0.5_μm_thick_by_direct_absorption_percent": 0.0}, "structure": {"cell": {"a": 7.834, "c": 19.205}, "sites": [["Na", "9d", 0.5, 0, 0.5], ["Ag", "9e", 0.5, 0, 0], ["Zn", "3a", 0, 0, 0], ["Cl", "6c", 0, 0, 0.2502], ["Cl", "18h", 0.1504, 0.8496, 0.0745]], "relaxed_in": "r²SCAN", "starting_structure": "a calculated one from the Alexandria database"}, "ground_state": {"method": "r²SCAN", "program": "dft", "energy_above_hull_meV_per_atom": 25, "magnetic_order": "none"}, "notes_on_the_results": {"notes": ["Every transition is moved up by 0.97 eV, which makes the least direct gap 4.24 eV, as in HSE06. That is also its band gap.", "The transition across r²SCAN's least direct gap, at Γ, is forbidden or nearly so: its Kane energy 2|p|²/m is under 0.01 eV. The first transition at that point whose mean Kane energy is 1 eV or more lies 1.62 eV higher.", "Direct absorption that is under 1 per μm, but can still matter in a thick piece, begins at the least direct gap of 4.24 eV.", "Some polarisation reaches 1 per μm at 5.07 eV, and at 5.27 eV all of them do, a spread of 0.20 eV. By axis, it is first reached at 5.07 eV across c and 5.27 eV along c.", "Up to 11 eV, the mean ε₂, smoothed by 0.1 eV, has a peak of 4.7 at 8.5 eV.", "The remaining notes are on the crystal's structure and ground state.", "The crystal's relaxation began in space group C2/m with 15 atoms in the primitive cell, and ended within 0.03 Å of the higher symmetry of space group R-3m."]}, "run_times": {"this_property": ["HSE06 single point with band energies (15 atoms, 16 k-points, bands at 3 k-points): 39 s on 16 vCPUs (Intel Xeon).", "r²SCAN single point with independent-particle optics (15 atoms, 48 k-points, 140 bands, k·p interpolation between the k-points): 2.1 min on 4 vCPUs (Intel Xeon).", "r²SCAN single point with independent-particle optics (15 atoms, 48 k-points, 1 k-point for the optics, 29 empty bands): 31 s on 4 vCPUs (Intel Xeon).", "Together these used 21 vCPU-minutes."]}}